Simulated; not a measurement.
{"pair": "Te–Hg", "atomic_numbers": [52, 80], "series": ["Short-range repulsion between Te and another atom", "Short-range repulsion between Hg and another atom"], "about": "The energy of two neutral atoms as they're pushed together, over that of the separate atoms in the same method. It sets how an ion scatters and slows in plasma etching, sputtering and implantation. Each value is that of the lowest electronic state found with the nuclei at rest. A real collision can be too fast to stay in that state, and can eject electrons, and in a solid the neighbours change the last few eV.", "method": "All-electron calculations in PySCF, spin-unrestricted, with scalar relativity (spin-free X2C), Gaussian nuclei, density fitting and no spin–orbit coupling. The basis is Dyall's uncontracted all-electron triple-zeta one, to which we added even-tempered diffuse functions, and d and f functions in its gaps. It has no counterpoise correction. Of the functionals, r²SCAN is the main one, and only ωB97M-V has a term for dispersion.", "search": "At each distance r²SCAN searched the spins and the numbers of filled σ, π, δ and φ orbitals, in the like double-zeta basis, with real orbitals and the symmetry C2v. It moved one electron at a time, tried the neighbouring distances' configurations and orbitals, and tried opposite spins on the two atoms. The other methods ranked up to twelve of its configurations within 2 eV of its lowest, in that basis. Its own lowest few and each of theirs were then run in the triple-zeta basis, where each method gives its lowest. They all start from r²SCAN's orbitals, so they can miss a state that it puts higher or lacks, as where Hartree–Fock would part the two spins further, or slide into another of the same symmetry. No solution's stability was tested, so one may be a saddle point, and too high. For each free atom, up to eight within 2 eV were run in every method. A d-block atom was also run from every high-spin filling of its s and d orbitals, and of their hybrids. Under about 100 eV, Hartree–Fock then made a like search of its own for the pair, and gives the lower of its two results. MP2 and CCSD(T) weren't run on that search's states.", "correlated_methods": "CCSD(T) is unrestricted MP2 in the triple-zeta basis, plus the difference between CCSD(T) and MP2 in the double-zeta one, without its highest empty orbitals. For the pair it's the lowest over the configurations that are lowest in r²SCAN, ωB97M-V or MP2. A run with an amplitude over 0.6 has broken down, and isn't counted, for the pair or for an atom. CCSD(T) also needs the same Hartree–Fock determinant in both bases. So under 100 eV it isn't given where a jump in the difference between their MP2 correlation energies suggests otherwise, as at about 0.2% of points. MP2 and CCSD(T) correlate the outer 28 of the 132 electrons, and are given only at distances where a gap still lies between those and the rest. In MP2 tests of four heavy pairs that freeze shallow shells, that raised the repulsion by up to 4% at 20 to 110 eV, and by up to 16% at a few eV.", "formulas": "ZBL, Kr–C and Molière aren't calculations of this pair. They're the general screened Coulomb formulas that simulators of sputtering and implantation use, with the last two on Firsov's screening length, as in SDTrimSP's manual (Mutzke et al., report IPP 2019-02).", "numerical_checks": "A sample of 89 pairs was searched again, about twice as widely. Atoms with open d shells are the hardest to search, and there is one such atom in 39 of those pairs, and two in 14. Of the sample's 1845 distances, the second search was over 0.05 eV lower at 5 (at worst by 0.08 eV, for Mg–La at 2.2 Å, or 4% of its energy of 2.11 eV), and the first at 4 (at worst by 0.12 eV, for Br–Zr at 2 Å, or 7.1% of its energy of -1.67 eV). At 24 test geometries of 12 pairs, a much finer grid, exact integrals on the same density, and dropping fewer nearly dependent functions each moved r²SCAN's repulsion by at most 0.004 eV, and at most 0.7%.", "lab_check": "This sort of pair hasn't been checked against measurements, which we have only for pairs of noble gases. Pairs of noble gases missed our check against 26 curves of 14 pairs, which were fitted to the scattering of fast beams between 1954 and 1974, and mostly come from one review (Leonas, Sov. Phys. Usp. 15, 266 (1973)). At the middles of those curves, from 0.4 to 78 eV, r²SCAN's closest approach is off by a mean 5.4% (the mark was 5%, the signed mean is +3.7% and the worst 13%), CCSD(T)'s by 5.4% and the ZBL formula's by 9.7%. In its changes between pairs, of a mean 0.61 Å, r²SCAN is off by 21% (the mark was a third), with the right sign in 219 of the 222 over 0.1 Å.", "free_atoms_in_r²SCAN": {"Te": {"spin": 2, "highest_filled_level_eV": -5.5}, "Hg": {"spin": 0, "highest_filled_level_eV": -7.01}}, "energies_eV": [{"distance_Å": 0.4, "r²SCAN": 8905.7, "LDA": 8882.8, "PBE0": 8899.9, "ωB97M-V": 8904.7, "Hartree–Fock": 8916.0, "ZBL": 9826.4, "Kr–C": 8473.6, "Molière": 10317.4}, {"distance_Å": 0.45, "r²SCAN": 6235.1, "LDA": 6216.0, "PBE0": 6230.9, "ωB97M-V": 6235.2, "Hartree–Fock": 6246.1, "ZBL": 6912.0, "Kr–C": 5879.7, "Molière": 7434.8}, {"distance_Å": 0.5, "r²SCAN": 4523.2, "LDA": 4506.6, "PBE0": 4520.2, "ωB97M-V": 4524.0, "Hartree–Fock": 4535.9, "ZBL": 4974.0, "Kr–C": 4173.2, "Molière": 5437.6}, {"distance_Å": 0.6, "r²SCAN": 2544.9, "LDA": 2531.7, "PBE0": 2543.5, "ωB97M-V": 2546.9, "Hartree–Fock": 2560.2, "ZBL": 2715.4, "Kr–C": 2217.3, "Molière": 3002.4}, {"distance_Å": 0.7, "r²SCAN": 1477.6, "LDA": 1466.8, "PBE0": 1476.7, "ωB97M-V": 1479.6, "Hartree–Fock": 1492.1, "ZBL": 1563.0, "Kr–C": 1242.2, "Molière": 1708.0}, {"distance_Å": 0.8, "r²SCAN": 889.7, "LDA": 881.4, "PBE0": 889.1, "ωB97M-V": 891.2, "Hartree–Fock": 900.2, "ZBL": 936.0, "Kr–C": 722.5, "Molière": 992.4}, {"distance_Å": 0.9, "r²SCAN": 557.4, "LDA": 550.8, "PBE0": 557.0, "ωB97M-V": 558.6, "Hartree–Fock": 565.6, "MP2": 561.0, "CCSD(T)": 562.5, "ZBL": 578.7, "Kr–C": 431.5, "Molière": 585.9}, {"distance_Å": 1.0, "r²SCAN": 354.3, "LDA": 348.6, "PBE0": 354.0, "ωB97M-V": 355.3, "Hartree–Fock": 362.2, "MP2": 355.9, "CCSD(T)": 357.8, "ZBL": 367.6, "Kr–C": 262.8, "Molière": 350.2}, {"distance_Å": 1.1, "r²SCAN": 225.8, "LDA": 221.3, "PBE0": 225.5, "ωB97M-V": 226.4, "Hartree–Fock": 231.5, "MP2": 226.4, "CCSD(T)": 227.9, "ZBL": 239.1, "Kr–C": 162.3, "Molière": 211.4}, {"distance_Å": 1.2, "r²SCAN": 144.6, "LDA": 141.1, "PBE0": 144.4, "ωB97M-V": 145.1, "Hartree–Fock": 148.8, "MP2": 144.5, "CCSD(T)": 145.8, "ZBL": 158.9, "Kr–C": 101.4, "Molière": 128.7}, {"distance_Å": 1.3, "r²SCAN": 93.24, "LDA": 90.41, "PBE0": 93.14, "ωB97M-V": 93.62, "Hartree–Fock": 96.6, "MP2": 92.73, "CCSD(T)": 93.9, "ZBL": 107.6, "Kr–C": 63.89, "Molière": 78.92}, {"distance_Å": 1.4, "r²SCAN": 60.42, "LDA": 58.06, "PBE0": 60.39, "ωB97M-V": 60.75, "Hartree–Fock": 63.27, "MP2": 59.72, "CCSD(T)": 60.78, "ZBL": 74.21, "Kr–C": 40.54, "Molière": 48.67}, {"distance_Å": 1.5, "r²SCAN": 39.2, "LDA": 37.19, "PBE0": 39.21, "ωB97M-V": 39.5, "Hartree–Fock": 41.74, "MP2": 38.45, "CCSD(T)": 39.42, "ZBL": 51.98, "Kr–C": 25.87, "Molière": 30.17}, {"distance_Å": 1.6, "r²SCAN": 25.32, "LDA": 23.57, "PBE0": 25.36, "ωB97M-V": 25.59, "Hartree–Fock": 27.65, "MP2": 24.6, "CCSD(T)": 25.49, "ZBL": 36.92, "Kr–C": 16.59, "Molière": 18.79}, {"distance_Å": 1.8, "r²SCAN": 10.13, "LDA": 8.754, "PBE0": 10.2, "ωB97M-V": 10.36, "Hartree–Fock": 12.16, "MP2": 9.603, "CCSD(T)": 10.29, "ZBL": 19.31, "Kr–C": 6.902, "Molière": 7.367}, {"distance_Å": 2.0, "r²SCAN": 3.555, "LDA": 2.436, "PBE0": 3.615, "ωB97M-V": 3.731, "Hartree–Fock": 5.315, "MP2": 3.228, "CCSD(T)": 3.732, "ZBL": 10.49, "Kr–C": 2.909, "Molière": 2.925}, {"distance_Å": 2.2, "r²SCAN": 0.872, "LDA": -0.067, "PBE0": 0.91, "ωB97M-V": 1.0, "Hartree–Fock": 2.395, "MP2": 0.697, "CCSD(T)": 1.048, "ZBL": 5.862, "Kr–C": 1.239, "Molière": 1.173}, {"distance_Å": 2.4, "r²SCAN": -0.032, "LDA": -0.846, "PBE0": -0.021, "ωB97M-V": 0.049, "Hartree–Fock": 0.996, "MP2": -0.109, "CCSD(T)": 0.121, "ZBL": 3.346, "Kr–C": 0.532, "Molière": 0.474}, {"distance_Å": 2.6, "r²SCAN": -0.263, "LDA": -0.873, "PBE0": -0.174, "ωB97M-V": -0.117, "Hartree–Fock": 0.383, "MP2": -0.166, "CCSD(T)": -0.034, "ZBL": 1.939, "Kr–C": 0.23, "Molière": 0.193}], "closest_approach": {"about": "The turning point of a head-on collision with that energy in the centre-of-mass frame, by interpolating each method's energies.", "values": [{"energy_eV": 1, "distance_Å": {"r²SCAN": 2.183, "LDA": 2.088, "PBE0": 2.189, "ωB97M-V": 2.2, "Hartree–Fock": 2.399, "MP2": 2.161, "CCSD(T)": 2.206, "ZBL": 2.849, "Kr–C": 2.25, "Molière": 2.235}, "formulas'_errors_in_%_of_r²SCAN's_distance": {"ZBL": 30.5, "Kr–C": 3.1, "Molière": 2.4}, "of_the_methods_but_Hartree–Fock": {"spread_in_%_of_r²SCAN's_distance": 5.4, "against_ZBL": "all stop the atoms closer together"}}, {"energy_eV": 3, "distance_Å": {"r²SCAN": 2.028, "LDA": 1.972, "PBE0": 2.032, "ωB97M-V": 2.038, "Hartree–Fock": 2.145, "MP2": 2.012, "CCSD(T)": 2.039, "ZBL": 2.44, "Kr–C": 1.993, "Molière": 1.994}, "formulas'_errors_in_%_of_r²SCAN's_distance": {"ZBL": 20.3, "Kr–C": -1.8, "Molière": -1.7}, "of_the_methods_but_Hartree–Fock": {"spread_in_%_of_r²SCAN's_distance": 3.3, "against_ZBL": "all stop the atoms closer together"}}, {"energy_eV": 10, "distance_Å": {"r²SCAN": 1.803, "LDA": 1.775, "PBE0": 1.804, "ωB97M-V": 1.807, "Hartree–Fock": 1.847, "MP2": 1.792, "CCSD(T)": 1.806, "ZBL": 2.016, "Kr–C": 1.715, "Molière": 1.734}, "formulas'_errors_in_%_of_r²SCAN's_distance": {"ZBL": 11.8, "Kr–C": -4.9, "Molière": -3.8}, "of_the_methods_but_Hartree–Fock": {"spread_in_%_of_r²SCAN's_distance": 1.8, "against_ZBL": "all stop the atoms closer together"}}, {"energy_eV": 30, "distance_Å": {"r²SCAN": 1.562, "LDA": 1.548, "PBE0": 1.562, "ωB97M-V": 1.564, "Hartree–Fock": 1.58, "MP2": 1.556, "CCSD(T)": 1.563, "ZBL": 1.663, "Kr–C": 1.467, "Molière": 1.501}, "formulas'_errors_in_%_of_r²SCAN's_distance": {"ZBL": 6.5, "Kr–C": -6.1, "Molière": -3.9}, "of_the_methods_but_Hartree–Fock": {"spread_in_%_of_r²SCAN's_distance": 1.0, "against_ZBL": "all stop the atoms closer together"}}, {"energy_eV": 100, "distance_Å": {"r²SCAN": 1.284, "LDA": 1.277, "PBE0": 1.284, "ωB97M-V": 1.285, "Hartree–Fock": 1.292, "MP2": 1.283, "CCSD(T)": 1.286, "ZBL": 1.319, "Kr–C": 1.203, "Molière": 1.251}, "formulas'_errors_in_%_of_r²SCAN's_distance": {"ZBL": 2.8, "Kr–C": -6.3, "Molière": -2.5}, "of_the_methods_but_Hartree–Fock": {"spread_in_%_of_r²SCAN's_distance": 0.6, "against_ZBL": "all stop the atoms closer together"}}, {"energy_eV": 300, "distance_Å": {"r²SCAN": 1.037, "LDA": 1.033, "PBE0": 1.037, "ωB97M-V": 1.037, "Hartree–Fock": 1.042, "MP2": 1.038, "CCSD(T)": 1.039, "ZBL": 1.047, "Kr–C": 0.973, "Molière": 1.03}, "formulas'_errors_in_%_of_r²SCAN's_distance": {"ZBL": 0.9, "Kr–C": -6.2, "Molière": -0.6}, "of_the_methods_but_Hartree–Fock": {"spread_in_%_of_r²SCAN's_distance": 0.6, "against_ZBL": "all stop the atoms closer together"}}, {"energy_eV": 1000, "distance_Å": {"r²SCAN": 0.776, "LDA": 0.774, "PBE0": 0.776, "ωB97M-V": 0.777, "Hartree–Fock": 0.779, "ZBL": 0.787, "Kr–C": 0.739, "Molière": 0.799}, "formulas'_errors_in_%_of_r²SCAN's_distance": {"ZBL": 1.4, "Kr–C": -4.8, "Molière": 2.9}, "of_the_methods_but_Hartree–Fock": {"spread_in_%_of_r²SCAN's_distance": 0.3, "against_ZBL": "all stop the atoms closer together"}}, {"energy_eV": 3000, "distance_Å": {"r²SCAN": 0.57, "LDA": 0.57, "PBE0": 0.57, "ωB97M-V": 0.571, "Hartree–Fock": 0.571, "ZBL": 0.583, "Kr–C": 0.551, "Molière": 0.6}, "formulas'_errors_in_%_of_r²SCAN's_distance": {"ZBL": 2.2, "Kr–C": -3.4, "Molière": 5.2}, "of_the_methods_but_Hartree–Fock": {"spread_in_%_of_r²SCAN's_distance": 0.2, "against_ZBL": "all stop the atoms closer together"}}]}, "momentum_transfer_cross_section": {"about": "The classical scattering integral of 1 − cos θ over the impact area, at that energy in the centre-of-mass frame, by our own quadrature. A calculated curve counts only where it's positive, so the pair's attraction is left out. The nuclear stopping is the energy that the moving atom loses to one at rest, integrated over the impact area, and so is that area times half its loss in a head-on collision. It's for the elements' mean masses, and leaves out electronic stopping.", "values": [{"energy_eV": 100, "area_Å²": {"r²SCAN": 5.85, "LDA": 5.79, "PBE0": 5.85, "ωB97M-V": 5.86, "Hartree–Fock": 5.92, "MP2": 5.84, "CCSD(T)": 5.86, "ZBL": 6.26, "Kr–C": 5.11, "Molière": 5.47}, "formulas'_errors_in_%_of_r²SCAN's_area": {"ZBL": 7.0, "Kr–C": -12.7, "Molière": -6.6}, "nuclear_stopping": {"Te on Hg": {"energy_in_the_laboratory_eV": 164, "eV_Å²": {"r²SCAN": 455.0, "ZBL": 487.0}}, "Hg on Te": {"energy_in_the_laboratory_eV": 257, "eV_Å²": {"r²SCAN": 716.0, "ZBL": 766.0}}}}, {"energy_eV": 300, "area_Å²": {"r²SCAN": 3.91, "LDA": 3.88, "PBE0": 3.91, "ωB97M-V": 3.91, "Hartree–Fock": 3.94, "MP2": 3.91, "CCSD(T)": 3.92, "ZBL": 4.0, "Kr–C": 3.43, "Molière": 3.79}, "formulas'_errors_in_%_of_r²SCAN's_area": {"ZBL": 2.4, "Kr–C": -12.4, "Molière": -3.1}, "nuclear_stopping": {"Te on Hg": {"energy_in_the_laboratory_eV": 491, "eV_Å²": {"r²SCAN": 912.0, "ZBL": 934.0}}, "Hg on Te": {"energy_in_the_laboratory_eV": 772, "eV_Å²": {"r²SCAN": 1430.0, "ZBL": 1470.0}}}}, {"energy_eV": 1000, "area_Å²": {"r²SCAN": 2.29, "LDA": 2.28, "PBE0": 2.29, "ωB97M-V": 2.29, "Hartree–Fock": 2.3, "ZBL": 2.32, "Kr–C": 2.04, "Molière": 2.35}, "formulas'_errors_in_%_of_r²SCAN's_area": {"ZBL": 1.5, "Kr–C": -10.6, "Molière": 2.9}, "nuclear_stopping": {"Te on Hg": {"energy_in_the_laboratory_eV": 1636, "eV_Å²": {"r²SCAN": 1780.0, "ZBL": 1810.0}}, "Hg on Te": {"energy_in_the_laboratory_eV": 2572, "eV_Å²": {"r²SCAN": 2800.0, "ZBL": 2840.0}}}}, {"energy_eV": 3000, "area_Å²": {"r²SCAN": 1.28, "LDA": 1.28, "PBE0": 1.28, "ωB97M-V": 1.28, "Hartree–Fock": 1.29, "ZBL": 1.32, "Kr–C": 1.18, "Molière": 1.39}, "formulas'_errors_in_%_of_r²SCAN's_area": {"ZBL": 3.1, "Kr–C": -8.1, "Molière": 8.7}, "nuclear_stopping": {"Te on Hg": {"energy_in_the_laboratory_eV": 4908, "eV_Å²": {"r²SCAN": 2990.0, "ZBL": 3080.0}}, "Hg on Te": {"energy_in_the_laboratory_eV": 7716, "eV_Å²": {"r²SCAN": 4690.0, "ZBL": 4840.0}}}}]}, "electronic_states": {"about": "In r²SCAN. The screening is the energy as a share of the bare nuclei's repulsion. The spin is the excess of electrons with one spin over those with the other, or 2S. Where S² is well over S(S + 1), the determinant mixes several spin states, and its spin needn't be the true ground state's. Other methods' spins are given where their lowest configuration's differs. A dipole is positive if the second atom's end is. The next configuration's energy is over the lowest's, and is given only where one that was run lies within 1 eV. It has to differ in its numbers of σ, π, δ or φ electrons, or of doubly filled orbitals.", "values": [{"distance_Å": 0.4, "screening": 0.0595, "electrons": "46 σ, 54 π, 24 δ, 8 φ", "spin": 2, "S²": 2.01, "highest_filled_level_eV": -4.22, "dipole_D": -3.14, "starts_tried": 14}, {"distance_Å": 0.45, "screening": 0.0468, "electrons": "46 σ, 54 π, 24 δ, 8 φ", "spin": 2, "S²": 2.0, "highest_filled_level_eV": -3.39, "dipole_D": -3.57, "next_configuration_eV": 0.11, "starts_tried": 21}, {"distance_Å": 0.5, "screening": 0.0378, "electrons": "46 σ, 53 π, 25 δ, 8 φ", "spin": 2, "S²": 2.01, "highest_filled_level_eV": -3.15, "dipole_D": -0.53, "next_configuration_eV": 0.26, "starts_tried": 23}, {"distance_Å": 0.6, "screening": 0.0255, "electrons": "46 σ, 54 π, 25 δ, 7 φ", "spin": 4, "S²": 6.01, "highest_filled_level_eV": -3.92, "dipole_D": -1.47, "spin_in_other_methods": {"LDA": 2, "Hartree–Fock": 6}, "starts_tried": 31}, {"distance_Å": 0.7, "screening": 0.0173, "electrons": "46 σ, 56 π, 26 δ, 4 φ", "spin": 0, "S²": 1.01, "highest_filled_level_eV": -2.42, "dipole_D": -1.41, "spin_in_other_methods": {"LDA": 2, "PBE0": 2, "ωB97M-V": 2, "Hartree–Fock": 2}, "next_configuration_eV": 0.26, "starts_tried": 24}, {"distance_Å": 0.8, "screening": 0.0119, "electrons": "47 σ, 57 π, 24 δ, 4 φ", "spin": 2, "S²": 2.01, "highest_filled_level_eV": -2.17, "dipole_D": 0.67, "next_configuration_eV": 0.05, "starts_tried": 24}, {"distance_Å": 0.9, "screening": 0.00837, "electrons": "48 σ, 56 π, 24 δ, 4 φ", "spin": 2, "S²": 2.0, "highest_filled_level_eV": -1.99, "dipole_D": -1.48, "next_configuration_eV": 0.78, "starts_tried": 15}, {"distance_Å": 1.0, "screening": 0.00591, "electrons": "48 σ, 56 π, 24 δ, 4 φ", "spin": 0, "S²": 0.0, "highest_filled_level_eV": -3.0, "dipole_D": -2.0, "starts_tried": 9}, {"distance_Å": 1.1, "screening": 0.00415, "electrons": "48 σ, 56 π, 24 δ, 4 φ", "spin": 0, "S²": 0.0, "highest_filled_level_eV": -5.33, "dipole_D": -1.22, "starts_tried": 6}, {"distance_Å": 1.2, "screening": 0.0029, "electrons": "48 σ, 56 π, 24 δ, 4 φ", "spin": 0, "S²": 0.0, "highest_filled_level_eV": -6.88, "dipole_D": -0.26, "starts_tried": 5}, {"distance_Å": 1.3, "screening": 0.00202, "electrons": "48 σ, 56 π, 24 δ, 4 φ", "spin": 0, "S²": 0.0, "highest_filled_level_eV": -6.56, "dipole_D": 0.49, "starts_tried": 5}, {"distance_Å": 1.4, "screening": 0.00141, "electrons": "48 σ, 56 π, 24 δ, 4 φ", "spin": 0, "S²": 0.0, "highest_filled_level_eV": -6.29, "dipole_D": 1.04, "starts_tried": 5}, {"distance_Å": 1.5, "screening": 0.000982, "electrons": "48 σ, 56 π, 24 δ, 4 φ", "spin": 0, "S²": 0.0, "highest_filled_level_eV": -6.1, "dipole_D": 1.45, "starts_tried": 7}, {"distance_Å": 1.6, "screening": 0.000676, "electrons": "48 σ, 56 π, 24 δ, 4 φ", "spin": 0, "S²": 0.0, "highest_filled_level_eV": -5.97, "dipole_D": 1.78, "starts_tried": 7}, {"distance_Å": 1.8, "screening": 0.000304, "electrons": "48 σ, 56 π, 24 δ, 4 φ", "spin": 0, "S²": 0.0, "highest_filled_level_eV": -5.79, "dipole_D": 2.3, "starts_tried": 7}, {"distance_Å": 2.0, "screening": 0.000119, "electrons": "48 σ, 56 π, 24 δ, 4 φ", "spin": 0, "S²": 0.0, "highest_filled_level_eV": -5.65, "dipole_D": 2.76, "starts_tried": 7}, {"distance_Å": 2.2, "screening": 3.2e-05, "electrons": "48 σ, 56 π, 24 δ, 4 φ", "spin": 0, "S²": 0.0, "highest_filled_level_eV": -5.51, "dipole_D": 3.18, "next_configuration_eV": 0.71, "starts_tried": 7}, {"distance_Å": 2.4, "screening": -1.28e-06, "electrons": "48 σ, 56 π, 24 δ, 4 φ", "spin": 0, "S²": 0.0, "highest_filled_level_eV": -5.39, "dipole_D": 3.5, "spin_in_other_methods": {"Hartree–Fock": 2}, "next_configuration_eV": 0.27, "starts_tried": 12}, {"distance_Å": 2.6, "screening": -1.14e-05, "electrons": "49 σ, 55 π, 24 δ, 4 φ", "spin": 2, "S²": 2.01, "highest_filled_level_eV": -5.42, "dipole_D": 0.68, "spin_in_other_methods": {"LDA": 0, "ωB97M-V": 0, "MP2": 0, "CCSD(T)": 0}, "next_configuration_eV": 0.12, "starts_tried": 12}]}, "convergence_with_the_basis": [{"distance_Å": 0.6, "r²SCAN_eV": {"double_zeta": 2587.2, "triple_zeta": 2544.9, "quadruple_zeta": 2531.9}, "triple_over_quadruple_in_%": 0.5}, {"distance_Å": 1.0, "r²SCAN_eV": {"double_zeta": 360.3, "triple_zeta": 354.3, "quadruple_zeta": 352.5}, "triple_over_quadruple_in_%": 0.5}, {"distance_Å": 1.6, "r²SCAN_eV": {"double_zeta": 25.93, "triple_zeta": 25.32, "quadruple_zeta": 25.14}, "triple_over_quadruple_in_%": 0.7}, {"distance_Å": 2.0, "r²SCAN_eV": {"double_zeta": 3.759, "triple_zeta": 3.555, "quadruple_zeta": 3.507}, "triple_over_quadruple_in_%": 1.4}], "against_VASP": {"about": "How close VASP's PAW files can come. These are other runs than those above: r²SCAN without spin and with Fermi smearing of 0.3 eV, for the pair and its atoms, so that both codes treat spin and occupations alike. The values are free energies. VASP had its PBE-made files, a cubic box of 11 Å and the stated cutoff. Its error is against PySCF with all electrons, and includes those of its frozen cores, its overlapping spheres, its cutoff and its box, and that of PySCF's basis. The box's reached 3.5% in tests with Cs, at 3 eV. VASP's error is given as a percentage only where the all-electron repulsion is over 3 eV. A null is a run that didn't converge or finish, as VASP's may not where its spheres overlap far.", "values": [{"distance_Å": 1.1, "all_electrons_eV": 225.7, "VASP_eV": {"Te and Hg at 400 eV": 98.75, "Te_sv_GW and Hg_sv_GW at 900 eV": 225.9}, "error_in_%": {"Te and Hg at 400 eV": -56.3, "Te_sv_GW and Hg_sv_GW at 900 eV": 0.1}}, {"distance_Å": 1.2, "all_electrons_eV": 144.6, "VASP_eV": {"Te and Hg at 400 eV": 75.23, "Te_sv_GW and Hg_sv_GW at 900 eV": 147.0}, "error_in_%": {"Te and Hg at 400 eV": -48.0, "Te_sv_GW and Hg_sv_GW at 900 eV": 1.7}}, {"distance_Å": 1.3, "all_electrons_eV": 93.22, "VASP_eV": {"Te and Hg at 400 eV": 57.32, "Te_sv_GW and Hg_sv_GW at 900 eV": 96.1}, "error_in_%": {"Te and Hg at 400 eV": -38.5, "Te_sv_GW and Hg_sv_GW at 900 eV": 3.1}}, {"distance_Å": 1.4, "all_electrons_eV": 60.4, "VASP_eV": {"Te and Hg at 400 eV": 43.01, "Te_sv_GW and Hg_sv_GW at 900 eV": 62.42}, "error_in_%": {"Te and Hg at 400 eV": -28.8, "Te_sv_GW and Hg_sv_GW at 900 eV": 3.3}}, {"distance_Å": 1.5, "all_electrons_eV": 39.18, "VASP_eV": {"Te and Hg at 400 eV": 31.38, "Te_sv_GW and Hg_sv_GW at 900 eV": 40.13}, "error_in_%": {"Te and Hg at 400 eV": -19.9, "Te_sv_GW and Hg_sv_GW at 900 eV": 2.4}}, {"distance_Å": 1.6, "all_electrons_eV": 25.29, "VASP_eV": {"Te and Hg at 400 eV": 22.13, "Te_sv_GW and Hg_sv_GW at 900 eV": 25.61}, "error_in_%": {"Te and Hg at 400 eV": -12.5, "Te_sv_GW and Hg_sv_GW at 900 eV": 1.3}}, {"distance_Å": 1.8, "all_electrons_eV": 10.08, "VASP_eV": {"Te and Hg at 400 eV": 9.79, "Te_sv_GW and Hg_sv_GW at 900 eV": 10.11}, "error_in_%": {"Te and Hg at 400 eV": -2.9, "Te_sv_GW and Hg_sv_GW at 900 eV": 0.2}}, {"distance_Å": 2.0, "all_electrons_eV": 3.454, "VASP_eV": {"Te and Hg at 400 eV": 3.514, "Te_sv_GW and Hg_sv_GW at 900 eV": 3.457}, "error_in_%": {"Te and Hg at 400 eV": 1.7, "Te_sv_GW and Hg_sv_GW at 900 eV": 0.1}}, {"distance_Å": 2.2, "all_electrons_eV": 0.674, "VASP_eV": {"Te and Hg at 400 eV": 0.737, "Te_sv_GW and Hg_sv_GW at 900 eV": 0.684}}, {"distance_Å": 2.4, "all_electrons_eV": -0.378, "VASP_eV": {"Te and Hg at 400 eV": -0.328, "Te_sv_GW and Hg_sv_GW at 900 eV": -0.362}}]}, "run_times": ["a free atom's levels in PySCF, in r²SCAN and then Hartree–Fock, to choose its frozen core, 2 runs (1 atoms): 5 to 8 s each on 16 vCPUs (AMD EPYC).", "all-electron runs of a free atom in PySCF: a search of its configurations in r²SCAN, and then LDA, PBE0, ωB97M-V, Hartree–Fock, MP2 and CCSD(T), 2 runs (1 atoms): 48 to 67 s each on 16 vCPUs (AMD EPYC, Intel Xeon).", "all-electron runs of the pair at each distance in PySCF: a search of its configurations in r²SCAN, and then LDA, PBE0, ωB97M-V, Hartree–Fock, MP2 and CCSD(T) (2 atoms): 10,403 s on 32 vCPUs (Intel Xeon).", "a search of the pair's configurations, in all-electron Hartree–Fock in PySCF (2 atoms): 1,907 s on 32 vCPUs (AMD EPYC).", "all-electron r²SCAN single points without spin in PySCF, of the pair and its atoms (2 atoms): 435 s on 16 vCPUs (AMD EPYC)."]}